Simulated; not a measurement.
{"formula": "BaZn3P3", "space_group": "Pm-3n", "property": "Bader charges", "method": {"name": "r²SCAN, with Bader's analysis of the density", "program": "our DFT code", "known_error": "In our tests on over 100 crystals, our DFT code's and VASP's mean charges of an element differed by 0.01 e in the median, and by about 0.3 e at most, in perchlorates, where our DFT code's match a calculation with all the electrons."}, "notes": ["A Bader charge is not an oxidation state: in a salt it's usually smaller, and in an alloy it also counts how the atoms share the space.", "Our own script averages the atoms' charges, and gives any maximum of the density on a bond between two like atoms of a non-metal or metalloid to those atoms.", "Electrons between the atoms, as in an electride, count as an atom's unless the density has a maximum there."], "structure": {"cell": {"a": 6.692}, "sites": [["Ba", "2a", 0, 0, 0], ["Zn", "6c", 0.25, 0, 0.5], ["P", "6d", 0.25, 0.5, 0]], "relaxed_in": "r²SCAN", "starting_structure": "a calculated one from the Alexandria database"}, "values": {"mean_charges_e": {"Ba": 1.51, "Zn": 0.52, "P": -1.02}, "mean_basin_volumes_Å3": {"Ba": 28.2, "Zn": 14.5, "P": 26.1}}, "ground_state": {"method": "r²SCAN", "program": "our DFT code", "energy_above_hull_meV_per_atom": 58, "magnetic_order": "none"}, "run_times": {"this_property": ["Our DFT code, r²SCAN single point with Bader charges (14 atoms, 500 k-points): 27 s on 4 vCPUs (Intel Xeon)."]}}